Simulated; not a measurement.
{"formula": "YFe4Zn8", "space_group": "I4/mmm", "property": "magnetic ground state among collinear orders", "method": {"name": "r²SCAN", "program": "dft", "known_error": "On metals of V to Ni other than oxides and halides in our tests, it told rightly whether a magnet has a net moment or is an antiferromagnet in 82 of 96, made strong magnets' net moments 14% too large on average, and gave moments to 13 of 22 that have no magnetic order. Its competing phases and elements may have used any of our builds. Put on one zero, their energies agreed within 0.13 meV per atom in nine of ten, but about one magnetic run in fifty ended in another state."}, "notes": ["The moments are spins alone, and a site's is that within a sphere whose radius is about 0.4 of its atom's shortest bond.", "r²SCAN puts the magnetic metals Cr, Fe and Co too low in energy beside many of their compounds, so one that has been made can seem unstable, most of all where that element is among its competing phases.", "Plain r²SCAN's moments in the antiferromagnetic metals that we tested were about right where the measured ones are large, but 1 to 2 μB too high where those are about 2 μB or less. Plain r²SCAN also gives moments, small or large, to many metals that have no magnetic order."], "caution": "Some of these results are doubtful; see the notes after them.", "structure": {"cell": {"a": 8.721, "c": 5}, "sites": [["Y", "2a", 0, 0, 0], ["Fe", "8f", 0.25, 0.25, 0.25], ["Zn", "8i", 0.3431, 0, 0], ["Zn", "8j", 0.2717, 0.5, 0]], "relaxed_in": "r²SCAN", "starting_structure": "a calculated one from the Alexandria database"}, "values": {"magnetic_order": "antiferromagnetic", "kind_of_order_is_decided_in_this_method": true, "net_moment_μB_per_formula_unit": 0.0, "site_moments_μB": {"Fe": [2.68, -2.68]}, "list_of_orders": [{"order": "the ground state's order (spins opposed in none of the Fe–Fe pairs at 2.48 Å and all at 4.38 Å)", "energy_meV_per_magnetic_atom": -59}, {"order": "spins opposed in none of the Fe–Fe pairs at 2.48 Å and half at 4.38 Å", "energy_meV_per_magnetic_atom": -52}, {"order": "parallel spins", "energy_meV_per_magnetic_atom": 0}, {"order": "spins opposed in half of the Fe–Fe pairs at 2.48 Å and 3/4 at 4.38 Å", "energy_meV_per_magnetic_atom": 51}, {"order": "spins opposed in all of the Fe–Fe pairs at 2.48 Å and none at 4.38 Å", "energy_meV_per_magnetic_atom": 170}]}, "ground_state": {"method": "r²SCAN", "program": "dft", "energy_above_hull_meV_per_atom": 112}, "notes_on_the_results": {"notes": ["By their coarse meshes of k-points, the list's energies can be several meV off.", "Spins are parallel out to 2.50 Å, and opposed in all of the Fe–Fe pairs at 4.36 Å and in none at 5.00 Å. The spins form alternating (110) layers, 3.1 Å apart.", "This is the lowest state found from 11 collinear starts. The list's distances and energies, per Fe, are from rougher runs with fewer k-points, on the structure relaxed from parallel spins. With the two compared states relaxed and with the full k-points, this state lies 62 meV per Fe below parallel spins. The list leaves out further states, from +52 up."]}}